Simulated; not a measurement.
{"formula": "Ti4CuGe3", "space_group": "I4/mcm", "property": "plasma frequency and Fermi velocity", "method": {"name": "r²SCAN", "program": "The DFT code and BoltzTraP2 26.3.1", "known_error": "In our tests on 28 metals, its plasma frequencies missed the measured ones by 13% in the median and were mostly too high, most of all in the magnets Fe and FeSn, at 1.7 and 2.6 times the measured."}, "notes": ["BoltzTraP2 interpolated the bands from 240 irreducible k-points. The sums over the Fermi surface are at 300 K, without spin–orbit coupling. The plasma frequency is Drude's, unscreened. All electrons are taken to have one mean free path λ, which isn't calculated. Correlations that make electrons heavier are left out.", "These are the figures of the magnetic order that is given, and can change much with that order."], "caution": "The crystal's structure or ground state is in some doubt; see the notes after the results.", "values": {"plasma_frequency_eV": 2.52, "rms_fermi_velocity_1e5_m_per_s": 2.31, "resistivity_times_mean_free_path_1e-16_ohm_m2": 20.7, "lowest_plasma_frequency_eV": 2.21, "highest_plasma_frequency_eV": 3.06, "resistivity_times_mean_free_path_along_best_axis_1e-16_ohm_m2": 14.6, "resistivity_times_mean_free_path_along_worst_axis_1e-16_ohm_m2": 26.2, "spin_polarisation_of_current_percent": 11}, "structure": {"cell": {"a": 9.916, "c": 4.964}, "sites": [["Ti", "16k", 0.0822, 0.2195, 0], ["Cu", "4b", 0, 0.5, 0.25], ["Ge", "4a", 0, 0, 0.25], ["Ge", "8h", 0.1553, 0.6553, 0]], "relaxed_in": "r²SCAN", "starting_structure": "a calculated one from the Alexandria database"}, "ground_state": {"method": "r²SCAN", "program": "dft", "energy_above_hull_meV_per_atom": 60, "magnetic_order": "ferromagnetic", "kind_of_order_is_decided_in_this_method": false}, "notes_on_the_results": {"notes": ["The plasma frequency is 2.21 eV in the ab plane and 3.06 along c, with a root mean square of 2.52.", "The resistivity times λ is 26.2 × 10⁻¹⁶ Ω m² in the ab plane and 14.6 along c, with a harmonic mean of 20.7.", "The mean plasma frequency is 1.88 eV for the majority spin and 1.69 eV for the minority spin, which add in squares. In these sums the two spins have 0.32 and 0.38 states per eV and atom, with root-mean-square velocities of 2.54 and 2.09 × 10⁵ m/s. With one relaxation time, the current's spin polarisation is 11%, in favour of the majority spin.", "The remaining notes are on the crystal's structure and ground state.", "The magnetic order is undecided, since the lowest states are too close to rank with confidence. DFT often gives a metal weak moments that the real one lacks, so this one's may not be real."]}, "run_times": {"this_property": ["r²SCAN single point with band energies, 5 runs (16 atoms, 360 k-points, spin-polarised): from 24 s (bands at 110 k-points) to 2.0 min (bands at 320 k-points) on 16 vCPUs, summing to 5.8 min.", "BoltzTraP2, band interpolation and Boltzmann transport, 3 runs (16 atoms, 19 bands): from 4 s (42 irreducible k-points) to 5 s (240 irreducible k-points) on 4 vCPUs (Intel Xeon), summing to 14 s.", "Together these used 94 vCPU-minutes."]}}